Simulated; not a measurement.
{"formula": "Ca4Pd3Ge", "space_group": "Pmm2", "property": "orbital make-up of the electronic states", "method": {"name": "r²SCAN, with Löwdin's projections of the states", "program": "our DFT code", "known_error": "In our tests on 61 crystals, our DFT code and VASP agreed within 0.05 eV on a centre and 1 point on a share nine times in ten, but another choice of orbitals often changes a share by 10 to 60% of itself, and typically moves a centre by 0.1 eV, or by 0.3 for an early metal's d and 0.7 for a metal's p."}, "notes": ["Our DFT code projects the states on free atoms' orbitals, made orthogonal by Löwdin's method, and our own script averages over energy, so counts and shares are approximate.", "A shell's centre is the mean energy of the middle 80% of its filled states, over all its element's atoms, and its marks are the means around their 10% and 90% points. Its count includes its share of the bonds, so a formally empty shell has one too.", "Energies are from the Fermi level, and states are counted down to −12 eV, or −17 for Ge 4s and Ge 4p. A shell may have gaps between its marks, so its centre is a mean and needn't be a level. Weight in a distant band can pull a mark far out, and the centre too.", "Densities of states are of both spins, and are converged to about 5%, except beside narrow peaks and in dips. Those at the Fermi level are averaged over about 0.1 eV, so beside a steep edge they take in its tail.", "The rest of the states lies in shells that aren't named, such as most elements' outer s, or in no orbital, as between the atoms. Most metals' empty p shells aren't projected on, so their neighbours' counts and shares take in part of that weight.", "The empty d shell of Ca is projected on for the shares, and not for the counts.", "The d shell of Ca is wide enough to take in part of the neighbours' states, so its weight at the Fermi level can be too high."], "values": {"filled_shells": {"Pd 4d": {"electrons_per_atom": 9.6, "centre_eV": -2.79, "lower_mark_eV": -3.6, "upper_mark_eV": -1.7}, "Ge 4s": {"electrons_per_atom": 1.7, "centre_eV": -8.38, "lower_mark_eV": -9.1, "upper_mark_eV": -3.7}, "Ge 4p": {"electrons_per_atom": 3.7, "centre_eV": -2.13, "lower_mark_eV": -4.0, "upper_mark_eV": -0.3}}, "states_at_the_fermi_level_per_eV_per_atom": 0.44, "mean_states_per_eV_per_atom_in_ranges_from_the_fermi_level": {"−1.5 to 0 eV": 0.46, "−0.3 to 0 eV": 0.42, "0 to 0.3 eV": 0.43, "0 to 1.5 eV": 0.51}, "shares_at_the_fermi_level_percent": {"Ca 3d": 32, "Ge 4p": 29, "Pd 4d": 12, "the rest": 26}, "states_at_the_fermi_level_per_eV_per_atom_of_its_element": {"Ca 3d": 0.28, "Pd 4d": 0.14, "Ge 4s": 0.017, "Ge 4p": 1.0}}, "structure": {"cell": {"a": 4.04, "b": 4.453, "c": 10.715}, "sites": [["Ca", "1a", 0, 0, 0], ["Ca", "1b", 0, 0.5, 0.2931], ["Ca", "1c", 0.5, 0, 0.5088], ["Ca", "1d", 0.5, 0.5, 0.781], ["Pd", "1a", 0, 0, 0.7203], ["Pd", "1b", 0, 0.5, 0.5676], ["Pd", "1c", 0.5, 0, 0.1981], ["Ge", "1d", 0.5, 0.5, 0.0867]], "relaxed_in": "r²SCAN", "starting_structure": "a calculated one from the Alexandria database"}, "ground_state": {"method": "r²SCAN", "program": "our DFT code", "energy_above_hull_meV_per_atom": 55, "magnetic_order": "none"}, "notes_on_the_results": {"notes": ["Within 1.5 eV of the Fermi level the density of states, per eV and atom and averaged over about 0.1 eV, is highest (0.88) at the lower end of that range. Within 1.5 eV of the Fermi level it is lowest (0.34) at +0.30 eV."]}, "run_times": {"this_property": ["Our DFT code, r²SCAN single point with density of states, 2 runs (8 atoms, 288 k-points, 1,440-point k-mesh for the density of states): 37 to 42 s each on 16 vCPUs (AMD EPYC).", "Of these, the runs added for the analysis of the shells (methods run: r²SCAN) used 9.9 vCPU-minutes.", "Of these, the runs added for the analysis of the Fermi level (methods run: r²SCAN) used 11 vCPU-minutes.", "A calculation may also rest on runs that weren't added for it."]}}